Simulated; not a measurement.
{"formula": "Mg3Rh3Sb", "space_group": "R-3m", "property": "relaxed structure and formation energy", "method": {"name": "r²SCAN", "program": "dft", "known_error": "On alloys and other crystals with few anions or none in our tests, it missed measured formation enthalpies by 0.05 eV per atom and volumes by 1.5% on average. Its competing phases and elements may have used any of our builds. Put on one zero, their energies agreed within 0.13 meV per atom in nine of ten, but about one magnetic run in fifty ended in another state."}, "notes": ["A learned potential took the relaxation's first steps, and DFT finished it. No distortion of lower symmetry was looked for, except any that an order of spins or orbitals brings, so the crystal may be unstable against one.", "The values with spin–orbit coupling rest on a further run, with no atom moved. All the others leave it out.", "The hull is built from a list of measured and predicted phases of these elements, in the same method. Most of those were relaxed by a learned potential and then loosely by DFT, which in a few left the potential's cell as it was.", "In our tests the cohesive energies of 22 transition metals missed by 0.4 eV per atom on average, and a compound carries its elements' errors in proportion.", "The states at the Fermi level are averaged over about 0.1 eV.", "The formation energy is relative to hcp Mg, fcc Rh and rhombohedral Sb.", "Our list of phases has no other structure of this formula, so none was compared."], "structure": {"cell": {"a": 8.739, "c": 5.412}, "sites": [["Mg", "9d", 0.5, 0, 0.5], ["Rh", "9e", 0.5, 0, 0], ["Sb", "3b", 0, 0, 0.5]], "relaxed_in": "r²SCAN", "before_relaxation": {"source": "a calculated one from the Alexandria database", "space_group": "R-3m", "cell": {"a": 8.812, "c": 5.456}, "sites": [["Mg", "9d", 0.5, 0, 0.5], ["Rh", "9e", 0.5, 0, 0], ["Sb", "3b", 0, 0, 0.5]]}}, "values": {"formation_energy_eV_per_atom": -0.571, "energy_above_hull_meV_per_atom": 41, "cohesive_energy_eV_per_atom": 4.0, "band_gap_eV": 0.0, "states_at_fermi_level_per_eV_per_atom": 0.46, "unenhanced_sommerfeld_coefficient_mJ_per_K2_per_mol_of_atoms": 1.09, "density_g_per_cm3": 7.01, "volume_Å3_per_atom": 17.05, "magnetic_order": "none", "formation_energy_with_spin_orbit_eV_per_atom": -0.567, "band_gap_with_spin_orbit_eV": 0.0, "states_at_fermi_level_with_spin_orbit_per_eV_per_atom": 0.45, "dimensions_of_bonding": 3, "is_polar": false, "nearest_neighbours_Å": {"Mg–Rh": 2.68, "Rh–Sb": 2.68}, "neighbours": {"Mg": "6 Rh (4 at 2.68 and 2 at 2.71 Å), 4 Mg at 3.10 Å and 2 Sb at 3.10 Å", "Rh": "6 Mg (4 at 2.68 and 2 at 2.71 Å), 2 Sb at 2.68 Å and 4 Rh at 3.10 Å [distorted cuboctahedron]", "Sb": "6 Rh at 2.68 Å and 6 Mg at 3.10 Å"}, "lowest_mixture_of_other_formulas": [{"formula": "Mg3Rh4Sb", "space_group": "Im-3m", "share_of_atoms": 0.791, "formation_energy_eV_per_atom": -0.649, "structure_is_from": "our own calculations"}, {"formula": "Mg3Sb2", "space_group": "Ia-3", "share_of_atoms": 0.11, "formation_energy_eV_per_atom": -0.517, "structure_is_from": "the Materials Project"}, {"formula": "Mg2Rh", "space_group": "I4/mmm", "share_of_atoms": 0.099, "formation_energy_eV_per_atom": -0.429, "structure_is_from": "the Materials Project"}], "energy_above_that_mixture_meV_per_atom": 41}, "notes_on_the_results": {"notes": ["The Mg₃Sb₂ in the mixture lies 21 meV per atom below its usual form, which is in space group P-3m1 (COD 1539534).", "The relaxed crystal is itself among the listed phases, one from Alexandria.", "No lower state came from starting with parallel spins. The first, coarse run had moments, which died in the relaxation."]}, "run_times": {"relaxation_and_ground_state": ["The learned potential PET-MAD, first guess at the structure, which DFT may not use (7 atoms): 10 s on 4 vCPUs (AMD EPYC).", "r²SCAN single point, 5 runs (7 atoms): from 6 s (80 k-points, spin-polarised) to 10 s (9×9×9 k-mesh) on 4 vCPUs (AMD EPYC), summing to 41 s.", "r²SCAN relaxation, 2 runs (7 atoms, 7×7×7 k-mesh, spin-polarised, 4 steps): 6 to 9 s each on 16 vCPUs (AMD EPYC).", "r²SCAN single point with band energies (7 atoms, 8×8×8 k-mesh, bands at 189 k-points): 16 s on 4 vCPUs (AMD EPYC).", "r²SCAN single point with density of states (7 atoms, 175 k-points, 1,400-point k-mesh for the density of states): 11 s on 4 vCPUs (AMD EPYC).", "r²SCAN+SOC single point with density of states (7 atoms, 175 k-points, 1,400-point k-mesh for the density of states): 17 s on 16 vCPUs (AMD EPYC).", "Together these used 14 vCPU-minutes."]}}